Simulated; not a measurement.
{"formula": "InGaRhS4", "space_group": "Imma", "property": "relaxed structure and formation energy", "method": {"name": "r²SCAN", "program": "dft", "known_error": "On compounds other than oxides and halides in our tests, it missed measured formation enthalpies by 0.06 eV per atom and volumes by 1.6% on average. Its competing phases and elements may have used any of our builds. Put on one zero, their energies agreed within 0.13 meV per atom in nine of ten, but about one magnetic run in fifty ended in another state."}, "notes": ["A learned potential took the relaxation's first steps, and DFT finished it. No distortion of lower symmetry was looked for, except any that an order of spins or orbitals brings, so the crystal may be unstable against one.", "The hull is built from a list of measured and predicted phases of these elements, in the same method. Most of those were relaxed by a learned potential and then loosely by DFT, which in a few left the potential's cell as it was.", "In our tests the cohesive energies of 22 transition metals missed by 0.4 eV per atom on average, and a compound carries its elements' errors in proportion.", "The states at the Fermi level are averaged over about 0.1 eV.", "A label such as S1 counts that element's sites, in the structure's order.", "Our list of phases has no other structure of this formula, so none was compared."], "structure": {"cell": {"a": 7.304, "b": 7.483, "c": 10.125}, "sites": [["In", "4a", 0, 0, 0], ["Ga", "4e", 0, 0.25, 0.6334], ["Rh", "4c", 0.25, 0.25, 0.25], ["S", "8h", 0, 0.0353, 0.2531], ["S", "8i", 0.2479, 0.25, 0.0126]], "relaxed_in": "r²SCAN", "before_relaxation": {"source": "a calculated one from the Alexandria database", "space_group": "Imma", "cell": {"a": 7.39, "b": 7.573, "c": 10.232}, "sites": [["In", "4a", 0, 0, 0], ["Ga", "4e", 0, 0.25, 0.6314], ["Rh", "4c", 0.25, 0.25, 0.25], ["S", "8h", 0, 0.0396, 0.2524], ["S", "8i", 0.2463, 0.25, 0.0149]]}}, "values": {"formation_energy_eV_per_atom": -0.658, "energy_above_hull_meV_per_atom": 84, "cohesive_energy_eV_per_atom": 3.87, "band_gap_eV": 0.0, "states_at_fermi_level_per_eV_per_atom": 0.27, "unenhanced_sommerfeld_coefficient_mJ_per_K2_per_mol_of_atoms": 0.63, "density_g_per_cm3": 4.99, "volume_Å3_per_atom": 19.76, "magnetic_order": "none", "dimensions_of_bonding": 3, "is_polar": false, "nearest_neighbours_Å": {"Ga–S": 2.36, "Rh–S": 2.4, "In–S": 2.58}, "neighbours": {"In": "6 S (2 at 2.58 and 4 at 2.61 Å) [InS₆ octahedron, angles 83 to 97°]", "Ga": "4 S (2 at 2.36 and 2 at 2.42 Å) [GaS₄ tetrahedron, angles 103 to 123°]", "Rh": "6 S (2 at 2.40 and 4 at 2.43 Å) [RhS₆ octahedron, angles 83 to 97°]", "S1": "1 Ga at 2.42 Å, 2 Rh at 2.43 Å and 1 In at 2.58 Å", "S2": "1 Ga at 2.36 Å, 1 Rh at 2.40 Å and 2 In at 2.61 Å"}, "shortest_distances_of_other_pairs_Å": {"In–Rh": 3.64, "Rh–Rh": 3.65, "In–In": 3.74}, "lowest_mixture_of_other_formulas": [{"formula": "InGaS3", "space_group": "Cmc2_1", "share_of_atoms": 0.63, "formation_energy_eV_per_atom": -0.798, "structure_is_from": "the Materials Project"}, {"formula": "Rh3S4", "space_group": "C2/m", "share_of_atoms": 0.294, "formation_energy_eV_per_atom": -0.619, "structure_is_from": "the Materials Project"}, {"formula": "In2S3", "space_group": "I4_1/amd", "share_of_atoms": 0.042, "formation_energy_eV_per_atom": -0.767, "structure_is_from": "the Materials Project"}, {"formula": "RhGa", "space_group": "Pm-3m", "share_of_atoms": 0.034, "formation_energy_eV_per_atom": -0.727, "structure_is_from": "the Materials Project"}], "energy_above_that_mixture_meV_per_atom": 84}, "notes_on_the_results": {"notes": ["Through its 6 S, In shares edges with 2 In and 4 Rh, and corners with 6 Ga. Through its 4 S, Ga shares corners with 6 In and 6 Rh. Through its 6 S, Rh shares edges with 4 In and 2 Rh, and corners with 6 Ga.", "The formation energy is relative to tetragonal In, α-Ga, fcc Rh and orthorhombic S₈.", "No lower state came from starting with parallel or opposed spins.", "Its electrons could fill whole bands, but these overlap the next by at least 0.84 eV."]}, "run_times": {"relaxation_and_ground_state": ["The learned potential PET-MAD, first guess at the structure, which DFT may not use (14 atoms): 14 s on 4 vCPUs (AMD EPYC).", "r²SCAN single point, 3 runs (14 atoms): from 12 s (5×5×5 k-mesh, light settings) to 29 s (48 k-points, spin-polarised) on 4 vCPUs (AMD EPYC), summing to 53 s.", "r²SCAN single point, 9 runs: from 8 s (14 atoms, 5×5×5 k-mesh, spin-polarised, light settings) to 21 s (28 atoms, 64 k-points, spin-polarised, light settings) on 16 vCPUs (AMD EPYC), summing to 2.0 min.", "r²SCAN relaxation (14 atoms, 5×5×5 k-mesh, 6 steps): 9 s on 16 vCPUs (AMD EPYC).", "r²SCAN single point with band energies (14 atoms, 192 k-points, bands at 153 k-points): 14 s on 16 vCPUs (AMD EPYC).", "Together these used 43 vCPU-minutes."]}}